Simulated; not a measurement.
{"property": "how strain changes a hop's barrier", "host": "orthorhombic NiSi", "formula": "NiSi", "defect": "Sn on a site of Ni paired with a vacancy of Ni", "symbol": "Sn_Ni–v_Ni", "method": "Plane-wave PAW DFT, in a supercell of 96 sites with 4×4×4 k-points, Methfessel–Paxton smearing of 0.2 eV and the defect's own symmetry, at 0 K and without vibrations, dispersion or spin–orbit coupling. The starts are the lowest form and the highest saddle of the lowest path for long-range travel that a search with elastic bands had found in r²SCAN, without strain and with an older build. That path keeps the vacancy within 4.3 Å of the guest. PBEsol relaxed the atoms to 0.005 eV/Å without strain, and to 0.01 at each strain of the series. The saddle, to twice those forces, came from a minimum-mode search on 2×2×2 k-points that tested its curvature and order once but not its ends, and was mostly followed by relaxations across that mode and our own Newton steps along it. r²SCAN and RPBE each moved the atoms again, without strain. Each method has its own lattice and elastic constants, and its cutoff's middle is 390 eV in PBEsol, 570 eV in r²SCAN and 390 eV in RPBE. Each relaxed cell was searched for lower electronic states of that symmetry. A strained one starts from the unstrained structure and magnetic order, so another form may come lower under strain. Dipoles come from the stress less the perfect supercell's, averaged over the defect's own symmetry.", "known_error": "This kind missed its check against measurements. The main methods missed five measured migration volumes, all small and four of them in metals, by 93% of their mean size on average, and one in its sign. PBEsol came within 15% on average of ten activation volumes of diffusion in Cu, Ag, Au and Al, but those are mostly the vacancy's formation. Five interstitials' anisotropies at rest in bcc metals came within 4% on average, though four were measured only as one range. No compound or saddle's anisotropy was checked. The k-mesh suits the barrier and the migration volume, in which its error mostly cancels, but is coarse for each state's own relaxation volume and dipole. ", "definitions": "Strain and stress are positive in tension. The conventional cell's a lies along x and its b in the plane of x and y, and tensors are listed as xx, yy, zz, yz, xz and xy. The elastic dipole is minus the formation energy's slope in the strain, with the atoms' chemical potentials fixed. The relaxation volume is that energy's slope in the pressure, where 1 Å³ is 6.24 meV/GPa. It's the crystal's change of volume at a fixed number of sites. An atom's listed neighbours are only its nearest, and may leave out bonds that are over about a tenth longer. So these volumes and the series leave out the new site that a vacancy's atom may take elsewhere, which its formation volume and enthalpy would include. The barrier is the saddle's energy over the lowest form's, which needn't lie beside it, and leaves out the defect's formation. The migration dipole is the saddle's less the mean over the lowest form's orientations, and a positive migration volume means that pressure raises the barrier. Under biaxial strain the crystal is a film on the named plane with a free face, and under uniaxial stress a bar along the named direction with free sides, both by linear elasticity.", "notes": ["In this host the slopes under biaxial strain or uniaxial stress depend on the k-mesh, and are rough. In four repeats on a finer k-mesh in this host, a slope under biaxial strain or uniaxial stress moved by 12 to 43% of its record's largest.", "Another form lay within 0.15 eV of the lowest, and could fall below it under strain.", "The series changes the barrier by more than the margin at which the search met another saddle on this path and another path's top. No such rival was strained, so at the larger strains this needn't be the barrier to travel.", "Without strain, one such path runs only along one line, or any equivalent one, and the search found none as low that spreads further."], "host_crystal": {"space_group": "Pnma", "a_b_c_Å": {"PBEsol": [5.099, 3.359, 5.511], "r²SCAN": [5.111, 3.345, 5.568], "RPBE": [5.213, 3.378, 5.667]}, "volume_per_atom_Å3": {"PBEsol": 11.8, "r²SCAN": 11.9, "RPBE": 12.48}, "bulk_modulus_GPa": {"PBEsol": 182, "r²SCAN": 179, "RPBE": 156}, "elastic_constants_in_PBEsol_GPa": {"C11": 294, "C12": 178, "C13": 100, "C22": 244, "C23": 165, "C33": 246, "C44": 119, "C55": 142, "C66": 141}}, "lowest_form": {"structure_in_PBEsol": {"point_group_within_0.04_Å": "1", "in_words": "One Sn has 3 Ni at 2.42 to 2.46 Å and 1 Ni at 2.64 Å, and lies 0.50 Å from a site of Si, which in the perfect crystal has 6 neighbours at a mean 2.33 Å. One Si has 5 Si at 2.41 to 2.58 Å and 3 Ni at 2.52 to 2.57 Å, and lies on a site of Ni, which in the perfect crystal has 6 neighbours at a mean 2.33 Å. A site of Ni, which in the perfect crystal has 6 neighbours at a mean 2.33 Å, is empty, with 1 Sn at 1.77 Å and 5 Si at 2.26 to 2.34 Å from its middle.", "nearest_atoms_Å": ["Si -1.35 1.18 -1.47", "Sn 0.05 -0.62 0.12", "Si 2.16 -0.56 3.45", "Si 0.38 1.04 2.63", "Si 0.36 -2.19 2.63", "Si 2.89 1.10 0.81", "Si 2.90 -2.23 0.83", "Si -0.35 2.87 -0.08", "Si 0.51 1.15 -3.02", "Ni -1.29 -0.57 2.16", "Ni 1.34 -2.45 -0.80", "Si -3.00 2.92 -2.02", "Ni 1.30 1.28 -0.82", "Ni -3.77 1.12 -0.76", "Si -2.96 -0.67 -1.98", "Ni -1.23 2.77 -3.46", "Si -2.23 1.12 0.95", "Ni -1.21 -0.51 -3.41", "Ni -1.32 -2.27 -1.41"]}, "Bader_charges_and_volumes_in_PBEsol": "Sn +0.52 e and 17.2 Å³; Si +0.08 e and 13.4 Å³; the perfect host's Ni -0.57 e and 12.2 Å³; the perfect host's Si +0.57 e and 11.4 Å³", "elastic_dipole_eV": {"PBEsol": [11.1, 13.7, 8.6, -0.2, -2.3, -0.8], "r²SCAN": [10.8, 14.6, 9.2, 0.2, -2.2, -0.9], "RPBE": [9.9, 12.8, 8.3, -0.2, -1.9, -0.8]}, "relaxation_volume_Å3": {"PBEsol": 9.1, "r²SCAN": 9.8, "RPBE": 10.1}}, "saddle": {"structure_in_PBEsol": {"point_group_within_0.04_Å": "1", "in_words": "One Sn has 6 Si at 2.55 to 2.77 Å and 4 Ni at 2.66 to 2.71 Å, and lies 0.27 Å from a site of Ni, which in the perfect crystal has 6 neighbours at a mean 2.33 Å. One Ni lies between the sites, with 3 Si at 2.18 to 2.25 Å. A site of Ni, which in the perfect crystal has 6 neighbours at a mean 2.33 Å, is empty, with 5 Si at 2.20 to 2.51 Å and 1 Si at 2.77 Å from its middle. A site of Ni, which in the perfect crystal has 6 neighbours at a mean 2.33 Å, is empty, with 1 Si at 1.91 Å, 4 Si at 2.22 to 2.36 Å and 1 Si at 2.79 Å from its middle. The host's other largest moves are Si by 0.60 Å, Si by 0.58 Å, Si by 0.34 Å and Si by 0.30 Å.", "nearest_atoms_Å": ["Sn -0.08 -1.72 0.78", "Ni 0.30 0.63 -0.42", "Si -1.03 0.29 2.11", "Si 2.11 -0.28 0.40", "Si 0.75 -1.83 -2.46", "Si -1.03 2.96 2.11", "Si -1.81 1.40 -0.57", "Si 1.43 2.97 0.33", "Si 0.80 1.36 -2.47", "Si -1.04 -0.31 -3.31", "Si 0.84 1.47 3.04", "Si -2.00 -1.99 -0.89", "Ni -2.63 -1.99 1.52", "Si -1.06 -3.72 2.23", "Ni 2.47 -2.10 1.60", "Si 1.60 -3.78 0.23", "Ni -0.17 -3.53 -1.23", "Si 0.90 -2.02 3.35"]}, "Bader_charges_and_volumes_in_PBEsol": "Sn +0.30 e and 17.2 Å³; Ni -0.44 e and 13.3 Å³", "elastic_dipole_eV": {"PBEsol": [22.6, 16.8, 7.5, 2.1, 3.7, -1.4], "r²SCAN": [23.3, 17.8, 9.9, 2.2, 3.2, -1.1], "RPBE": [20.2, 16.2, 9.0, 1.9, 3.2, -1.0]}, "relaxation_volume_Å3": {"PBEsol": 12.6, "r²SCAN": 14.3, "RPBE": 14.7}}, "hop": {"largest_moves_between_its_ends": "Ni by (-0.1, -1.7, -2.2) Å", "barrier_eV": {"PBEsol": 2.4, "r²SCAN": 2.45, "RPBE": 2.15}, "migration_dipole_eV": {"PBEsol": [11.5, 3.1, -1.2, 2.1, 3.7, -1.4], "r²SCAN": [12.5, 3.2, 0.7, 2.2, 3.2, -1.1], "RPBE": [10.3, 3.3, 0.7, 1.9, 3.2, -1.0]}, "migration_volume_Å3": {"PBEsol": 3.6, "r²SCAN": 4.6, "RPBE": 4.6}, "slopes_of_the_barrier": {"meV_per_%_of_biaxial_strain": {"(0 0 1)": {"PBEsol": -159, "r²SCAN": -151, "RPBE": -129}}, "meV_per_%_of_strain_under_uniaxial_stress": {"[1 0 0]": {"PBEsol": -88, "r²SCAN": -101, "RPBE": -75}}}, "classical_rates_with_an_assumed_prefactor_of_1e13_per_s": {"at_400_°C": {"log10_of_hops_per_s": {"PBEsol": -5.0, "r²SCAN": -5.3, "RPBE": -3.1}, "factor_at_1_GPa_of_pressure": {"PBEsol": 0.68, "r²SCAN": 0.61, "RPBE": 0.61}, "range_of_the_methods_in_decades": 2.2}}}, "agreement_of_the_methods": "Each of the defect's volumes and slopes has 3 methods. Of the 5 that aren't close to zero, they agree on every sign, and their range is a median 19% of the largest size.", "series_in_PBEsol": {"hydrostatic_pressure": {"volume_change_%": [-1.5, 0.0, 1.5], "pressure_GPa": [2.82, 0.0, -2.63], "lowest_form": {"mean_distance_from_Sn_to_its_4_nearest_Ni_Å": [2.476, 2.49, 2.504], "mean_distance_from_an_empty_site_of_Ni_to_its_neighbours_less_any_that_has_left_its_site_Å": [2.196, 2.212, 2.228]}, "saddle": {"mean_distance_from_Sn_to_its_6_nearest_Si_Å": [2.641, 2.656, 2.671], "mean_distance_from_an_empty_site_of_Ni_to_its_neighbours_less_any_that_has_left_its_site_Å": [2.343, 2.358, 2.374]}, "barrier_eV": [2.455, 2.398, 2.334]}, "biaxial_strain_on_(0 0 1)": {"strain_%": [-2.0, -1.0, 0.0, 1.0, 2.0], "stress_GPa": [-6.68, -3.2, 0.0, 2.91, 5.59], "volume_change_per_unit_strain": 0.92, "lowest_form": {"mean_distance_from_Sn_to_its_4_nearest_Ni_Å": [2.483, 2.485, 2.49, 2.496, 2.503], "mean_distance_from_an_empty_site_of_Ni_to_its_neighbours_less_any_that_has_left_its_site_Å": [2.171, 2.192, 2.212, 2.232, 2.25]}, "saddle": {"mean_distance_from_Sn_to_its_6_nearest_Si_Å": [2.636, 2.645, 2.656, 2.669, 2.686], "mean_distance_from_an_empty_site_of_Ni_to_its_neighbours_less_any_that_has_left_its_site_Å": [2.337, 2.35, 2.358, 2.365, 2.375]}, "barrier_eV": [2.699, 2.552, 2.398, 2.231, 2.053]}, "uniaxial_stress_along_[1 0 0]": {"strain_%": [-1.0, 0.0, 1.0], "stress_GPa": [-1.74, 0.0, 1.46], "volume_change_per_unit_strain": 0.32, "lowest_form": {"mean_distance_from_Sn_to_its_4_nearest_Ni_Å": [2.485, 2.49, 2.495], "mean_distance_from_an_empty_site_of_Ni_to_its_neighbours_less_any_that_has_left_its_site_Å": [2.208, 2.212, 2.217]}, "saddle": {"mean_distance_from_Sn_to_its_6_nearest_Si_Å": [2.653, 2.656, 2.659], "mean_distance_from_an_empty_site_of_Ni_to_its_neighbours_less_any_that_has_left_its_site_Å": [2.357, 2.358, 2.361]}, "barrier_eV": [2.493, 2.398, 2.316]}}, "run_times": ["PBEsol relaxation and search for lower states of the perfect supercell, in the DFT code (96 atoms): 40 s on 32 vCPUs (AMD EPYC).", "PBEsol relaxation and search for lower states, in the DFT code (95 atoms): 252 s on 32 vCPUs (Intel Xeon).", "PBEsol relaxations and searches for lower states under strain of the perfect supercell, in the DFT code, 3 runs (96 atoms): 86 to 167 s each on 32 vCPUs (AMD EPYC).", "PBEsol relaxations and searches for lower states under strain, in the DFT code, 3 runs (95 atoms): 360 to 1,151 s each on 32 vCPUs (AMD EPYC, Intel Xeon).", "PBEsol saddle search, in the DFT code (95 atoms): 130 s on 32 vCPUs (AMD EPYC).", "PBEsol saddle search and search for lower states, in the DFT code (95 atoms): 253 s on 32 vCPUs (Intel Xeon).", "PBEsol saddle searches and searches for lower states under strain, in the DFT code, 3 runs (95 atoms): 515 to 1,077 s each on 32 vCPUs (Intel Xeon).", "r²SCAN relaxation and search for lower states of the perfect supercell, in the DFT code (96 atoms): 93 s on 32 vCPUs (AMD EPYC).", "r²SCAN relaxation and search for lower states, in the DFT code (95 atoms): 581 s on 32 vCPUs (Intel Xeon).", "r²SCAN saddle search and search for lower states, in the DFT code (95 atoms): 464 s on 32 vCPUs (AMD EPYC).", "RPBE relaxation and search for lower states of the perfect supercell, in the DFT code (96 atoms): 44 s on 32 vCPUs (AMD EPYC).", "RPBE relaxation and search for lower states, in the DFT code (95 atoms): 236 s on 32 vCPUs (Intel Xeon).", "RPBE saddle search and search for lower states, in the DFT code (95 atoms): 227 s on 32 vCPUs (AMD EPYC)."]}